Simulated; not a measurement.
{"formula": "Ru2HfSn", "space_group": "Fm-3m", "property": "relaxed structure and ground state", "method": {"name": "RPBE", "program": "dft", "in_general": "The crystal is relaxed with density functional theory in a plane-wave PAW code, using RPBE, a GGA functional, with spin. DFT starts from a learned potential's guess (PET-MAD or PET-OMat) where that lies near the starting structure, and from the starting structure too where the guess goes far. A few collinear magnetic orders are tried wherever a moment survives, and the relaxation keeps the starting symmetry unless such an order lowers it. All this is at 0 K, for perfectly ordered crystals, without zero-point energy, spin–orbit coupling, a Hubbard U or long-range dispersion forces."}, "structure": {"cell": {"a": 6.487}, "sites": [["Ru", "8c", 0.25, 0.25, 0.25], ["Hf", "4a", 0, 0, 0], ["Sn", "4b", 0.5, 0.5, 0.5]], "relaxed_in": "RPBE", "starting_structure": "a calculated one from the Materials Project", "before_relaxation": {"space_group": "Fm-3m", "cell": {"a": 6.402}, "sites": [["Ru", "8c", 0.25, 0.25, 0.25], ["Hf", "4a", 0, 0, 0], ["Sn", "4b", 0.5, 0.5, 0.5]]}}, "values": {"volume_Å3_per_atom": 17.06, "density_g_per_cm3": 12.15, "formation_energy_eV_per_atom": -0.568, "band_gap_eV": 0.0, "magnetic_order": "none"}, "notes_on_the_results": {"notes": ["Relaxed Ru₂HfSn: space group Fm-3m, 4 atoms in the primitive cell, 17.06 Å³ per atom, 12.15 g/cm³", "Neighbours: Ru has 4 Sn at 2.81 Å, 4 Hf at 2.81 Å and 6 Ru at 3.24 Å. Hf has 8 Ru at 2.81 Å and 6 Sn at 3.24 Å. Sn has 8 Ru at 2.81 Å and 6 Hf at 3.24 Å.", "Formation energy: −0.568 eV per atom, from hcp Ru (space group P6_3/mmc), hcp Hf (space group P6_3/mmc) and grey Sn (space group Fd-3m).", "Magnetism: no moments. No lower state came from starting with parallel spins.", "Band gap (RPBE): none, as the valence and conduction bands overlap, by at least 0.24 eV. The density of states at the Fermi level, averaged over about 0.1 eV, is 0.07 per eV per atom."]}, "run_times": {"this_calculation": ["The learned potential PET-MAD, first guess at the structure, which DFT may not use (4 atoms): 13 s on 4 vCPUs (AMD EPYC).", "RPBE single point, 4 runs (4 atoms): from 4 s (5×5×5 k-mesh, spin-polarised) to 4 s (8×8×8 k-mesh, spin-polarised, light settings) on 4 vCPUs, summing to 16 s.", "RPBE relaxation, 2 runs (4 atoms): 8 s (15×15×15 k-mesh, 2 steps) and 10 s (8×8×8 k-mesh, 5 steps) on 4 vCPUs.", "RPBE single point with band energies, 3 runs (4 atoms, 9×9×9 k-mesh): from 5 s (bands at 108 k-points) to 7 s (bands at 332 k-points) on 4 vCPUs (AMD EPYC), summing to 17 s.", "Together these used 4.3 vCPU-minutes."]}}